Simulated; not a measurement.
{"material": "amorphous Hf₅₇Ta₂₂Nb₁₃Al₈ oxide", "family": "amorphous high-κ oxides", "design": {"base": "Hf", "second": "Ta", "second_percent": 22, "third": "Nb", "third_percent": 13, "fourth": "Al", "fourth_percent": 8, "nitrogen": 0}, "nominal_atomic_percent": {"Al": 2.55, "Hf": 18.18, "Nb": 4.15, "O": 68.1, "Ta": 7.02}, "method": "One cell of this glass, which learned potentials quenched from the melt and DFT then relaxed. One cell's values scatter about the glass's. Springs kept the hot anions from pairing. So fast a quench leaves more disorder than a real glass has, and the composition may really crystallise or unmix. VASP then calculated the cells in r²SCAN+rVV10 at one k-point, without spin. A cell counts as relaxed if no force is over 0.15 eV/Å. A learned potential proposes how the ions follow a strain or a field, and directions in which it slides are pinned. That can leave one cell's modulus a fifth too high. The moduli are Voigt's averages, an upper bound. Neighbours are counted within 1.32 times the cation's usual distance to its three nearest anions, and their means are over the cations. The mean bond length averages each kind of bond's median. The formation energy is from the elements' crystals and molecules, whose runs had their own cutoff and k-meshes, with no correction. The electrons' responses are plain r²SCAN's. The spectrum is of independent electrons on a finer mesh, with the empty bands raised by HSE06's shift. Tauc's line is fitted where α is 30,000 to 200,000 per cm, and no gap is given where it ends well below the cells' lowest transitions. The index is at 633 nm, from ε∞ in a finite field, with that spectrum's dispersion.", "check_against_measurements": {"summary": "Against measurements on dense films and bulk glasses of oxides and oxynitrides, this method's mean error, and its root-mean-square error in a change, were: density 1% low and 5% (45 cases); Young's modulus 18% low and 21% (29 cases); index 1% high and 3% (34 cases); dielectric constant κ 3% low and 37% (76 cases); Tauc gap 13% low and 23% (31 cases, and 1 with no value). Over amorphous materials of all sorts, they were 1% high and 2% for 50 bond lengths, and 1% high and 13% for 53 coordination numbers. No formation energy or thermal conductivity was compared.", "properties": {"density": {"bar": "met", "least_change_taken_as_resolved": "12%"}, "Young's modulus": {"bar": "missed, with an error in a change of 21% (23% among films), against a bar of 11% and 64% for predicting no change", "least_change_taken_as_resolved": "26%"}, "refractive index": {"bar": "missed, with an error in a change of 4.1% among films, against a bar of 3.5% and 19% for predicting no change", "least_change_taken_as_resolved": "7%"}, "dielectric constant κ": {"bar": "missed, with an error in a change of 37% (45% among films), against a bar of 15% and 90% for predicting no change", "least_change_taken_as_resolved": "57%"}, "Tauc gap": {"bar": "missed, with an error in a change of 23%, against a bar of 9% and 39% for predicting no change", "least_change_taken_as_resolved": "26%"}, "mean bond length": {"bar": "missed, with an error in a change of 2.7% among films, against a bar of 2% and 22% for predicting no change", "least_change_taken_as_resolved": "4%"}, "mean coordination number": {"bar": "missed, with an error in a change of 13% (15% among films), against a bar of 10% and 69% for predicting no change", "least_change_taken_as_resolved": "17%"}}}, "atoms_in_the_cell": {"Al": 2, "Hf": 19, "Nb": 4, "O": 71, "Ta": 8}, "density_g_per_cm3": 8.151, "youngs_modulus_gpa": 124.68, "mean_coordination": 6.121, "mean_bond_length_angstrom": 2.041, "formation_energy_ev_per_atom": -3.39, "bulk_modulus_gpa": 97.228, "shear_modulus_gpa": 48.466, "failures": [], "structure_from_the_learned_potential": {"cubic_cell_side_angstrom": 10.985, "positions_angstrom": {"Al": [[7.97, 4.346, 6.867], [5.58, 10.466, 3.829]], "Hf": [[0.427, 4.139, 0.988], [8.202, 9.881, 1.523], [0.355, 0.904, 0.748], [6.203, 5.296, 3.839], [2.663, 10.658, 2.826], [5.366, 2.227, 2.467], [3.2, 3.256, 10.364], [9.902, 10.737, 6.889], [2.023, 8.58, 7.687], [2.594, 5.056, 7.454], [7.572, 2.242, 4.983], [4.686, 10.445, 7.116], [10.478, 1.15, 3.985], [3.135, 7.889, 4.604], [10.774, 9.276, 10.036], [5.741, 0.992, 10.495], [10.445, 6.67, 5.906], [8.567, 2.6, 1.873], [2.13, 1.261, 6.174]], "Nb": [[1.881, 6.904, 10.713], [7.481, 8.539, 5.167], [0.499, 7.584, 2.584], [9.761, 5.868, 9.201]], "O": [[4.428, 6.315, 4.153], [7.868, 2.524, 6.96], [0.415, 2.602, 5.187], [1.797, 3.982, 2.541], [9.142, 2.723, 3.873], [6.909, 4.267, 5.405], [2.38, 10.781, 7.768], [6.866, 5.179, 7.959], [6.036, 0.018, 8.576], [6.31, 8.326, 8.927], [1.408, 7.391, 6.045], [4.641, 2.644, 0.58], [9.554, 4.697, 5.875], [4.59, 10.159, 10.882], [0.616, 0.155, 2.62], [9.136, 7.949, 1.812], [10.86, 4.652, 10.106], [2.435, 5.076, 0.018], [9.293, 6.704, 7.579], [5.932, 9.929, 5.556], [6.532, 7.546, 6.486], [4.116, 9.319, 3.649], [9.931, 10.394, 0.512], [1.826, 8.854, 9.78], [6.987, 3.396, 3.022], [7.217, 10.505, 10.813], [6.977, 2.297, 9.53], [10.506, 6.647, 3.857], [10.342, 1.784, 7.588], [4.971, 6.533, 9.725], [2.278, 6.693, 8.756], [8.865, 8.687, 9.757], [6.599, 8.075, 0.748], [1.595, 8.911, 3.544], [9.204, 4.758, 1.539], [2.447, 4.627, 5.404], [4.538, 3.91, 3.332], [0.622, 6.175, 1.264], [6.103, 1.205, 4.18], [3.459, 8.954, 6.261], [3.709, 4.068, 8.695], [0.048, 9.277, 7.855], [0.492, 5.252, 7.372], [7.11, 9.585, 3.337], [9.351, 8.413, 5.375], [4.103, 1.143, 6.402], [2.342, 0.085, 0.802], [8.098, 9.642, 7.082], [9.249, 4.021, 8.296], [7.35, 6.951, 4.155], [10.68, 2.48, 1.977], [2.572, 1.03, 4.221], [4.622, 0.355, 2.44], [8.971, 0.267, 8.789], [3.758, 1.307, 9.592], [8.265, 6.09, 10.356], [8.885, 0.587, 2.475], [10.974, 7.176, 9.843], [1.417, 2.591, 0.019], [6.604, 5.69, 1.884], [9.418, 2.245, 10.763], [4.204, 6.191, 6.929], [1.728, 3.012, 7.31], [2.149, 6.586, 3.225], [8.928, 0.583, 5.263], [6.847, 1.641, 1.189], [0.829, 0.138, 9.853], [0.747, 8.511, 0.891], [3.456, 7.674, 0.5], [3.917, 9.217, 8.772], [0.469, 0.061, 5.622]], "Ta": [[7.6, 9.756, 8.905], [8.727, 2.193, 9.006], [5.112, 8.246, 10.626], [10.867, 3.449, 6.778], [2.921, 4.867, 3.674], [5.72, 6.588, 7.942], [8.17, 6.359, 1.228], [2.8, 10.646, 9.856]]}}, "structure_relaxed_by_dft": {"cubic_cell_side_angstrom": 10.925, "positions_angstrom": {"Al": [[7.901, 4.314, 6.858], [5.543, 10.391, 3.768]], "Hf": [[0.435, 4.115, 0.98], [8.182, 9.828, 1.52], [0.36, 0.913, 0.73], [6.188, 5.269, 3.836], [2.649, 10.576, 2.781], [5.337, 2.22, 2.453], [3.201, 3.256, 10.262], [9.834, 10.578, 6.789], [2.036, 8.516, 7.633], [2.55, 5.06, 7.392], [7.527, 2.218, 4.957], [4.653, 10.421, 7.061], [10.429, 1.138, 3.952], [3.12, 7.835, 4.586], [10.705, 9.233, 9.972], [5.706, 1.003, 10.446], [10.377, 6.649, 5.877], [8.531, 2.608, 1.874], [2.105, 1.279, 6.134]], "Nb": [[1.87, 6.878, 10.666], [7.453, 8.526, 5.166], [0.468, 7.563, 2.572], [9.698, 5.848, 9.142]], "O": [[4.419, 6.28, 4.117], [7.844, 2.487, 6.935], [0.449, 2.573, 5.164], [1.821, 3.938, 2.493], [9.112, 2.717, 3.875], [6.852, 4.229, 5.405], [2.356, 10.76, 7.729], [6.777, 5.129, 7.939], [6.005, 0.007, 8.532], [6.263, 8.252, 8.9], [1.426, 7.308, 6.018], [4.617, 2.656, 0.572], [9.488, 4.666, 5.84], [4.557, 10.078, 10.785], [0.608, 0.124, 2.592], [9.142, 7.926, 1.83], [10.803, 4.631, 10.04], [2.434, 5.053, 0.013], [9.175, 6.665, 7.519], [5.886, 9.867, 5.511], [6.477, 7.49, 6.449], [4.109, 9.24, 3.591], [9.863, 10.36, 0.499], [1.826, 8.812, 9.734], [6.96, 3.373, 3.037], [7.164, 10.443, 10.772], [6.96, 2.255, 9.463], [10.433, 6.6, 3.852], [10.298, 1.736, 7.535], [4.899, 6.492, 9.703], [2.248, 6.653, 8.727], [8.799, 8.593, 9.758], [6.608, 8.002, 0.781], [1.574, 8.858, 3.551], [9.16, 4.723, 1.547], [2.401, 4.586, 5.37], [4.535, 3.883, 3.337], [0.61, 6.15, 1.253], [6.054, 1.178, 4.144], [3.374, 9.023, 6.166], [3.732, 4.109, 8.604], [0.056, 9.167, 7.805], [0.447, 5.251, 7.359], [7.09, 9.513, 3.33], [9.369, 8.481, 5.379], [4.08, 1.203, 6.39], [2.341, 0.109, 0.773], [7.988, 9.552, 7.046], [9.191, 3.988, 8.262], [7.385, 6.905, 4.16], [10.644, 2.458, 1.991], [2.588, 1.005, 4.184], [4.62, 0.33, 2.354], [8.96, 0.197, 8.724], [3.763, 1.323, 9.518], [8.207, 6.02, 10.319], [8.831, 0.588, 2.478], [10.909, 7.143, 9.807], [1.421, 2.586, 10.914], [6.563, 5.637, 1.874], [9.404, 2.207, 10.709], [4.091, 6.3, 6.859], [1.702, 3.017, 7.318], [2.136, 6.555, 3.19], [8.859, 0.554, 5.222], [6.826, 1.67, 1.168], [0.813, 0.144, 9.772], [0.751, 8.506, 0.896], [3.429, 7.645, 0.57], [3.892, 9.151, 8.669], [0.472, 0.04, 5.572]], "Ta": [[7.542, 9.684, 8.894], [8.717, 2.137, 8.942], [5.083, 8.18, 10.622], [10.784, 3.429, 6.744], [2.915, 4.844, 3.642], [5.639, 6.55, 7.907], [8.125, 6.342, 1.245], [2.777, 10.604, 9.765]]}}, "run_times": ["melt and quench on the learned potential PET-MAD-S 1.6 (with VASP's single points, to correct its pressure), 6 runs (100 to 104 atoms): 5,969 to 7,683 s each on 4 vCPUs (AMD EPYC).", "r²SCAN+rVV10 relaxation in VASP, 6 runs (100 to 104 atoms): 350 to 3,023 s each on 16 vCPUs (AMD EPYC, Intel Xeon).", "r²SCAN response to a field in VASP, 4 runs (100 to 103 atoms): 1,113 to 2,575 s each on 16 vCPUs (AMD EPYC, Intel Xeon).", "r²SCAN+rVV10 force constants in VASP, 4 runs (100 to 103 atoms): 650 to 1,456 s each on 16 vCPUs (AMD EPYC).", "r²SCAN+rVV10 elastic constants in VASP, 6 runs (100 to 104 atoms): 898 to 2,102 s each on 16 vCPUs (AMD EPYC, Intel Xeon).", "HSE06 levels in VASP, 4 runs (100 to 103 atoms): 271 to 309 s each on 16 vCPUs (AMD EPYC).", "r²SCAN optical spectrum in VASP, 4 runs (100 to 103 atoms): 517 to 947 s each on 16 vCPUs (AMD EPYC, Intel Xeon)."]}